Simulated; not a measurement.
{"material": "amorphous Zr₅₉Al₂₄Hf₁₇ oxynitride with 15% N", "family": "amorphous high-κ oxides", "design": {"base": "Zr", "second": "Hf", "second_percent": 17, "third": "Al", "third_percent": 24, "fourth": null, "fourth_percent": 0, "nitrogen": 15}, "nominal_atomic_percent": {"Al": 8.73, "Hf": 6.18, "N": 9.54, "O": 54.08, "Zr": 21.46}, "method": "One cell of this glass, which learned potentials quenched from the melt and DFT then relaxed. One cell's values scatter about the glass's. Springs kept the hot anions from pairing. So fast a quench leaves more disorder than a real glass has, and the composition may really crystallise or unmix. VASP then calculated the cells in r²SCAN+rVV10 at one k-point, without spin. A cell counts as relaxed if no force is over 0.15 eV/Å. A learned potential proposes how the ions follow a strain or a field, and directions in which it slides are pinned. That can leave one cell's modulus a fifth too high. The moduli are Voigt's averages, an upper bound. Neighbours are counted within 1.32 times the cation's usual distance to its three nearest anions, and their means are over the cations. The mean bond length averages each kind of bond's median. The formation energy is from the elements' crystals and molecules, whose runs had their own cutoff and k-meshes, with no correction. The electrons' responses are plain r²SCAN's. The spectrum is of independent electrons on a finer mesh, with the empty bands raised by HSE06's shift. Tauc's line is fitted where α is 30,000 to 200,000 per cm, and no gap is given where it ends well below the cells' lowest transitions. The index is at 633 nm, from ε∞ in a finite field, with that spectrum's dispersion.", "check_against_measurements": {"summary": "Against measurements on dense films and bulk glasses of oxides and oxynitrides, this method's mean error, and its root-mean-square error in a change, were: density 1% low and 5% (45 cases); Young's modulus 18% low and 21% (29 cases); index 1% high and 3% (34 cases); dielectric constant κ 3% low and 37% (76 cases); Tauc gap 13% low and 23% (31 cases, and 1 with no value). Over amorphous materials of all sorts, they were 1% high and 2% for 50 bond lengths, and 1% high and 13% for 53 coordination numbers. No formation energy or thermal conductivity was compared.", "properties": {"density": {"bar": "met", "least_change_taken_as_resolved": "12%"}, "Young's modulus": {"bar": "missed, with an error in a change of 21% (23% among films), against a bar of 11% and 64% for predicting no change", "least_change_taken_as_resolved": "26%"}, "refractive index": {"bar": "missed, with an error in a change of 4.1% among films, against a bar of 3.5% and 19% for predicting no change", "least_change_taken_as_resolved": "7%"}, "dielectric constant κ": {"bar": "missed, with an error in a change of 37% (45% among films), against a bar of 15% and 90% for predicting no change", "least_change_taken_as_resolved": "57%"}, "Tauc gap": {"bar": "missed, with an error in a change of 23%, against a bar of 9% and 39% for predicting no change", "least_change_taken_as_resolved": "26%"}, "mean bond length": {"bar": "missed, with an error in a change of 2.7% among films, against a bar of 2% and 22% for predicting no change", "least_change_taken_as_resolved": "4%"}, "mean coordination number": {"bar": "missed, with an error in a change of 13% (15% among films), against a bar of 10% and 69% for predicting no change", "least_change_taken_as_resolved": "17%"}}}, "known_limit": "In the comparison with measurements, five of nine films with much La or Zr had a calculated κ of 1.6 to 1.8 times the measured one, though two of LaLuO₃ had a third too little. So a rise in κ that comes from adding either may not be real.", "atoms_in_the_cell": {"Al": 8, "Hf": 6, "N": 10, "O": 53, "Zr": 22}, "density_g_per_cm3": 5.959, "youngs_modulus_gpa": 159.143, "mean_coordination": 6.083, "mean_bond_length_angstrom": 2.085, "formation_energy_ev_per_atom": -3.224, "static_dielectric_constant": 22.105, "refractive_index": 2.228, "tauc_gap_ev": 3.932, "bulk_modulus_gpa": 132.039, "shear_modulus_gpa": 61.25, "electronic_dielectric_constant": 4.756, "hse06_gap_between_levels_at_gamma_ev": 4.329, "failures": [], "structure_from_the_learned_potential": {"cubic_cell_side_angstrom": 10.606, "positions_angstrom": {"Al": [[0.591, 5.573, 5.263], [1.404, 8.661, 5.806], [4.877, 8.961, 4.894], [1.641, 1.547, 2.049], [5.894, 9.319, 10.094], [8.48, 6.311, 2.948], [2.296, 0.068, 4.19], [9.13, 1.788, 2.118]], "Hf": [[0.339, 5.768, 8.667], [0.871, 6.865, 0.966], [7.809, 1.94, 4.995], [5.429, 1.804, 2.267], [5.779, 4.281, 8.922], [7.247, 6.823, 8.255]], "N": [[2.233, 3.394, 2.272], [0.067, 2.174, 1.192], [8.636, 0.07, 1.876], [3.944, 9.471, 10.084], [5.733, 0.224, 0.978], [6.97, 5.674, 9.999], [9.702, 5.481, 1.566], [8.488, 8.194, 3.121], [6.975, 5.341, 2.095], [2.537, 7.953, 1.591]], "O": [[8.356, 9.496, 7.417], [5.329, 5.855, 7.635], [4.671, 2.776, 0.538], [7.937, 9.59, 9.999], [5.957, 0.406, 9.068], [0.639, 10.122, 9.572], [1.112, 7.557, 9.409], [1.403, 10.536, 5.77], [1.124, 3.982, 4.772], [7.641, 2.538, 1.401], [8.177, 7.05, 6.491], [9.709, 4.245, 9.377], [4.495, 2.805, 8.33], [0.042, 8.591, 7.048], [6.093, 8.423, 8.506], [1.512, 10.302, 2.538], [2.586, 0.877, 0.645], [4.307, 5.883, 2.492], [10.214, 8.388, 0.787], [0.526, 2.311, 7.75], [2.804, 8.171, 7.159], [2.234, 5.057, 7.69], [2.645, 0.741, 8.506], [7.216, 2.894, 9.533], [4.654, 7.14, 5.0], [9.339, 0.455, 5.196], [9.742, 5.567, 4.209], [9.28, 1.312, 9.353], [6.205, 8.24, 0.924], [3.691, 0.991, 3.211], [9.348, 2.718, 3.593], [7.299, 6.203, 4.414], [2.897, 9.004, 4.506], [4.735, 10.041, 6.265], [3.837, 4.759, 5.262], [7.25, 1.502, 6.867], [1.828, 6.796, 5.325], [6.854, 9.301, 5.064], [6.924, 3.779, 4.993], [4.413, 5.28, 10.214], [9.253, 3.063, 6.127], [10.32, 5.45, 6.778], [1.411, 5.923, 2.786], [0.104, 8.648, 4.446], [1.335, 1.647, 3.878], [4.928, 9.045, 3.09], [6.674, 0.981, 3.626], [4.911, 3.392, 3.362], [2.271, 2.91, 9.762], [9.207, 6.958, 8.981], [7.537, 4.609, 7.619], [2.692, 2.151, 5.933], [1.43, 5.276, 10.464]], "Zr": [[2.578, 3.002, 7.674], [9.676, 8.929, 8.984], [0.237, 4.104, 2.733], [7.561, 0.898, 10.527], [3.517, 9.724, 1.568], [3.606, 6.324, 6.654], [10.104, 9.368, 2.478], [5.68, 6.337, 0.918], [0.332, 1.691, 5.639], [0.706, 1.503, 9.835], [6.434, 10.242, 7.184], [8.201, 4.469, 0.543], [3.041, 3.15, 4.196], [2.94, 7.121, 3.404], [2.39, 9.247, 8.813], [2.997, 4.148, 0.551], [8.938, 8.79, 5.539], [6.962, 9.514, 2.697], [4.151, 1.191, 9.831], [8.352, 5.105, 5.766], [8.807, 2.905, 8.134], [5.645, 5.208, 3.999]]}}, "structure_relaxed_by_dft": {"cubic_cell_side_angstrom": 10.606, "positions_angstrom": {"Al": [[0.593, 5.564, 5.263], [1.409, 8.654, 5.806], [4.877, 8.956, 4.898], [1.633, 1.547, 2.054], [5.889, 9.325, 10.107], [8.486, 6.312, 2.944], [2.296, 0.067, 4.201], [9.122, 1.78, 2.127]], "Hf": [[0.344, 5.776, 8.655], [0.862, 6.857, 0.956], [7.805, 1.949, 5.003], [5.441, 1.807, 2.266], [5.79, 4.284, 8.901], [7.252, 6.844, 8.252]], "N": [[2.241, 3.393, 2.27], [0.057, 2.19, 1.205], [8.638, 0.061, 1.878], [3.935, 9.483, 10.088], [5.734, 0.215, 0.98], [6.986, 5.675, 9.996], [9.703, 5.492, 1.572], [8.494, 8.197, 3.119], [6.978, 5.338, 2.092], [2.51, 7.961, 1.614]], "O": [[8.348, 9.478, 7.433], [5.342, 5.869, 7.634], [4.669, 2.773, 0.543], [7.916, 9.583, 10.006], [5.955, 0.422, 9.066], [0.643, 10.135, 9.564], [1.12, 7.559, 9.416], [1.392, 10.536, 5.773], [1.114, 3.966, 4.775], [7.629, 2.522, 1.412], [8.174, 7.05, 6.485], [9.739, 4.241, 9.367], [4.502, 2.814, 8.329], [0.045, 8.58, 7.051], [6.077, 8.432, 8.515], [1.504, 10.305, 2.548], [2.564, 0.878, 0.647], [4.3, 5.864, 2.468], [10.2, 8.388, 0.755], [0.524, 2.311, 7.745], [2.802, 8.165, 7.153], [2.235, 5.046, 7.682], [2.644, 0.76, 8.501], [7.225, 2.907, 9.538], [4.653, 7.138, 4.995], [9.328, 0.445, 5.206], [9.746, 5.556, 4.203], [9.277, 1.314, 9.358], [6.201, 8.244, 0.932], [3.691, 0.978, 3.204], [9.343, 2.697, 3.606], [7.305, 6.207, 4.404], [2.894, 9.003, 4.519], [4.729, 10.05, 6.264], [3.826, 4.774, 5.245], [7.257, 1.5, 6.875], [1.828, 6.788, 5.323], [6.838, 9.295, 5.054], [6.917, 3.783, 4.999], [4.427, 5.281, 10.195], [9.252, 3.062, 6.119], [10.319, 5.451, 6.772], [1.412, 5.914, 2.784], [0.109, 8.633, 4.452], [1.341, 1.646, 3.875], [4.914, 9.035, 3.092], [6.681, 0.985, 3.633], [4.923, 3.385, 3.366], [2.284, 2.912, 9.766], [9.212, 6.956, 8.978], [7.547, 4.618, 7.62], [2.706, 2.139, 5.925], [1.437, 5.276, 10.458]], "Zr": [[2.586, 2.983, 7.671], [9.675, 8.935, 9.009], [0.241, 4.098, 2.733], [7.555, 0.9, 10.519], [3.505, 9.725, 1.573], [3.607, 6.319, 6.658], [10.105, 9.355, 2.459], [5.682, 6.342, 0.902], [0.326, 1.7, 5.63], [0.704, 1.515, 9.838], [6.424, 10.241, 7.195], [8.201, 4.469, 0.547], [3.052, 3.147, 4.192], [2.938, 7.106, 3.409], [2.392, 9.262, 8.799], [3.013, 4.168, 0.554], [8.957, 8.809, 5.551], [6.956, 9.511, 2.722], [4.145, 1.205, 9.839], [8.354, 5.117, 5.762], [8.813, 2.91, 8.128], [5.655, 5.204, 3.984]]}}, "run_times": ["melt and quench on the learned potential PET-MAD-S 1.6 (with VASP's single points, to correct its pressure), 6 runs (99 atoms): 6,213 to 9,658 s each on 4 vCPUs (AMD EPYC).", "r²SCAN+rVV10 relaxation in VASP, 6 runs (99 atoms): 241 to 771 s each on 16 vCPUs (AMD EPYC, Intel Xeon).", "r²SCAN response to a field in VASP, 4 runs (99 atoms): 1,409 to 2,778 s each on 16 vCPUs (AMD EPYC).", "r²SCAN+rVV10 force constants in VASP, 4 runs (99 atoms): 400 to 608 s each on 16 vCPUs (AMD EPYC, Intel Xeon).", "r²SCAN+rVV10 elastic constants in VASP, 6 runs (99 atoms): 679 to 1,085 s each on 16 vCPUs (AMD EPYC, Intel Xeon).", "HSE06 levels in VASP, 4 runs (99 atoms): 200 to 397 s each on 16 vCPUs (AMD EPYC, Intel Xeon).", "r²SCAN optical spectrum in VASP, 4 runs (99 atoms): 545 to 1,210 s each on 16 vCPUs (AMD EPYC, Intel Xeon)."]}